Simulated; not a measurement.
{"formula": "Na2Ti3O7", "space_group": "P2_1/m", "property": "the phonon spectrum, its stability, and the vibrational entropy and zero-point energy", "method": {"name": "harmonic phonons, starting from the crystal as relaxed in r²SCAN", "program": "dft", "settings": {"functional": "r2SCAN"}, "run_in": "r²SCAN", "as_run": ["Harmonic phonons with r²SCAN, by frozen waves at 8 distinct wavevectors, interpolated by phonopy from a superlattice that is at least 7 Å across. The LO–TO splitting is from Born charges and ε∞ found by perturbation theory with r²SCAN."], "by_quantity": ["standard entropy: r²SCAN, harmonic, at 298 K", "heat capacity: r²SCAN, harmonic, at constant volume, at 298 K", "highest phonon at Γ without LO–TO splitting: r²SCAN, harmonic"], "in_general": "Force constants come from frozen waves, after relaxing the crystal again if the functional is another, and the LO–TO splitting from Born charges. Anharmonicity is left out, so a structure that heat keeps stable can have imaginary modes. Soft modes depend strongly on the cell, and therefore on the functional. Nine in ten simple crystals' entropies lie within 6% of measured ones (76 tests; CRC Handbook; Robie and Hemingway, 1995). The DFT code gives the forces and Born charges. Our own scripts find the force constants and frequencies at the calculated wavevectors. phonopy interpolates between them, and the scripts sum over its modes."}, "notes": ["Harmonic phonons with r²SCAN, by frozen waves at 8 distinct wavevectors, interpolated by phonopy from a superlattice that is at least 7 Å across. The LO–TO splitting is from Born charges and ε∞ found by perturbation theory with r²SCAN.", "Dispersion: every mode's frequency in cm⁻¹ along three lines from Γ, in the reciprocal axes of the conventional cell, up to the wave that doubles the primitive cell. A point with * is interpolated. At ζ = 0 the modes have the field of a long wave along that line. On a superlattice under 10 Å across, a low mode with * can be off by half or more, as one was in HfVGe."], "caution": "Some of these results are doubtful; see the notes after them.", "structure": {"cell": {"a": 8.551, "b": 3.784, "c": 9.137, "beta": 101.72}, "sites": [["Na", "2e", -0.0015, 0.25, 0.1585], ["Na", "2e", 0.1811, 0.25, 0.5854], ["Ti", "2e", 0.5313, 0.25, 0.2802], ["Ti", "2e", 0.6473, 0.25, 0.985], ["Ti", "2e", 0.7496, 0.25, 0.6763], ["O", "2e", 0.3034, 0.25, 0.3171], ["O", "2e", 0.415, 0.25, 0.0436], ["O", "2e", 0.5153, 0.25, 0.7535], ["O", "2e", 0.6497, 0.25, 0.4626], ["O", "2e", 0.7189, 0.25, 0.1876], ["O", "2e", 0.8255, 0.25, 0.9087], ["O", "2e", 0.9445, 0.25, 0.6532]], "relaxed_in": "r²SCAN", "starting_structure": "a measured one from the Crystallography Open Database"}, "values": {"has_no_imaginary_phonon_by_r²SCAN": true, "lowest_optical_phonon_at_Γ_(negative_if_imaginary)_by_r²SCAN_in_cm⁻¹": 70, "highest_phonon_at_Γ_without_the_LO_shift_by_r²SCAN_in_cm⁻¹": 910, "lowest_phonon_among_the_waves_that_double_the_cell_(negative_if_imaginary)_by_r²SCAN_in_cm⁻¹": 44, "most_imaginary_phonon_(negative_or_0_if_there_is_none)_by_r²SCAN_in_cm⁻¹": 0, "top_of_the_phonon_spectrum_by_r²SCAN_in_cm⁻¹": 955, "mean_phonon_frequency_by_r²SCAN_in_cm⁻¹": 358, "ratio_of_the_lowest_phonon_gap's_upper_edge_to_its_lower_(1_if_there_is_no_gap)_by_r²SCAN": 1.01, "zero-point_energy_by_r²SCAN_in_meV_per_atom": 66.6, "vibrational_entropy_at_298_K_by_r²SCAN_in_J/(K·mol_of_atoms)": 19.8, "harmonic_heat_capacity_at_298_K_by_r²SCAN_in_J/(K·mol_of_atoms)": 19.1}, "notes_on_the_results": {"notes": ["Stability: no mode is imaginary at the wavevectors that were calculated. Between them the interpolation dips to 11i cm⁻¹ in a few modes, which is probably its own error.", "At Γ the optical modes are at 70, 70, 102, 112, 116, 117, 118, 119, 140, 152, 153, 154, 154, 170, 173, 193, 196, 196, 199, 217, 219, 223, 229, 230, 233, 253, 256, 257, 258, 277, 280, 282, 284, 287, 289, 294, 299, 308, 315, 316, 330, 342, 350, 382, 383, 396, 407, 432, 445, 463, 470, 482, 485, 497, 515, 548, 560, 575, 576, 618, 643, 666, 685, 717, 743, 817, 842, 885 and 910 cm⁻¹. That is without the field of a longitudinal wave, with which the highest is 955 cm⁻¹. No mode elsewhere is higher.", "On the zone's boundary, where a wave doubles the cell, the lowest mode at each point is 44 cm⁻¹ at q = (1/2, 0, 0), 52 cm⁻¹ at q = (1/2, 0, 1/2), 58 cm⁻¹ at q = (1/2, 1/2, 1/2), 58 cm⁻¹ at q = (1/2, 1/2, 0), 58 cm⁻¹ at q = (0, 1/2, 1/2), 59 cm⁻¹ at q = (0, 1/2, 0) and 61 cm⁻¹ at q = (0, 0, 1/2). The softest has 54% of its kinetic energy on Ti and 36% on O, and moves the atoms mostly along b. Here q is in the reciprocal axes of the conventional cell.", "Branches, with each element's share of their kinetic energy: 68 from 0 to 803 cm⁻¹ (57% O, 25% Ti, 18% Na); 4 from 810 to 955 cm⁻¹ (82% O, 17% Ti). The gap between them is 7 cm⁻¹ wide, and the frequency of its upper edge is 1.01 times that of its lower edge.", "The mean frequency is 358 cm⁻¹. By element it is 156 for Na, 329 for Ti and 428 for O. At 298 K the root-mean-square displacement along one axis, averaged over all directions, is 0.168 Å for Na, 0.080 Å for Ti and 0.096 Å for O. No displacement here counts as a value, and each may be far off, since they rest on the longest waves, which the interpolation makes too soft.", "The zero-point energy is 66.6 meV per atom, and the vibrational free energy, with it, is 39 meV per atom at 298 K, −48 at 600 K and −219 at 1000 K. At 298 K the entropy is 19.8 and the heat capacity at constant volume 19.1 J/(K·mol of atoms), which is 77% of 3R. These leave out anharmonicity and thermal expansion.", "Along (ζ, 0, 0), ζ = 0: 0 (×3), 70, 71, 102, 112, 116, 118, 119, 120, 140, 152, 153, 154 (×2), 170, 173, 193, 196, 196, 216, 217, 219, 223, 229, 233, 251, 253, 256, 257, 262, 277, 281, 282, 284, 289, 290, 294, 299, 314, 316, 318, 331, 342, 350, 382, 384, 396, 407, 432, 445, 463, 470, 482, 485, 497, 515, 552, 575, 576, 600, 618, 643, 669, 685, 737, 743, 842, 885, 908, 911; ζ = 1/4*: 29, 29, 58, 62, 78, 100, 111, 111, 117, 119, 125, 136, 148, 149, 156, 156, 169, 173, 193, 197, 200, 207, 218, 221, 226, 228, 231, 243, 252, 254, 258, 259, 274, 277, 283, 284, 290, 298, 299, 302, 309, 315, 321, 332, 343, 348, 381, 386, 395, 412, 432, 445, 464, 470, 477, 485, 498, 515, 548, 575, 580, 600, 618, 643, 671, 684, 736, 742, 845, 881, 909, 914; ζ = 1/2: 44, 50, 51, 77, 95, 99, 109, 110, 118, 122, 126, 127, 145, 147, 156, 157, 162, 174, 191, 197, 198, 205, 217, 223, 225, 227, 237, 242, 243, 252, 259, 259, 270, 277, 283, 286, 291, 297, 299, 306, 311, 312, 323, 334, 341, 348, 383, 383, 395, 417, 432, 447, 463, 470, 472, 486, 498, 515, 544, 575, 583, 600, 618, 643, 673, 684, 736, 740, 848, 878, 908, 917.", "Along (0, ζ, 0), ζ = 0: 0 (×3), 70, 70, 102, 112, 117, 118, 119, 123, 140, 153, 154, 154 (×2), 170, 173, 193, 196, 196, 199, 217, 220, 223, 229, 230, 233, 253, 257, 258, 259, 279, 280, 282, 284, 287, 294, 299, 308, 315 (×2), 330, 330, 342, 350, 382, 383, 396, 407, 445, 463, 470, 482, 485, 497, 503, 548, 560, 575, 576, 617, 643, 666, 685, 717, 743, 803, 817, 842, 885, 910; ζ = 1/4*: 54, 66, 72, 77, 98, 100, 119, 133, 134, 138, 141, 153, 162, 169, 170, 179, 191, 195, 204, 208, 212, 212, 217, 226, 227, 231, 245, 247, 252, 258, 259, 279, 279, 281, 302, 306, 316, 325, 331, 335, 358, 359, 361, 369, 373, 379, 385, 386, 402, 405, 442, 445, 451, 457, 465, 493, 508, 521, 579, 595, 615, 628, 660, 681, 703, 735, 750, 783, 810, 845, 877, 897; ζ = 1/2: 59 (×2), 101 (×2), 122 (×2), 126 (×2), 148 (×2), 158 (×2), 163 (×2), 174 (×2), 196 (×2), 206 (×2), 221 (×2), 225 (×2), 234 (×2), 250 (×2), 259 (×2), 278 (×2), 304 (×2), 314 (×2), 339 (×2), 351 (×2), 371 (×2), 373 (×2), 393 (×2), 400 (×2), 433 (×2), 452 (×2), 465 (×2), 489 (×2), 500 (×2), 622 (×2), 623 (×2), 667 (×2), 748 (×2), 764 (×2), 821 (×2), 872 (×2).", "Along (0, 0, ζ), ζ = 0: 0 (×3), 70, 87, 102, 112, 116, 118, 119, 121, 140, 152, 153, 154 (×2), 170, 173, 193, 196, 196, 210, 217, 219, 223, 229, 233, 248, 253, 256, 257, 262, 277, 282, 284, 287, 289, 294, 299, 306, 308, 316, 330, 342, 350, 372, 382, 396, 399, 432, 445, 454, 470, 482, 482, 497, 515, 521, 548, 561, 575, 576, 618, 643, 685, 715, 743, 793, 831, 842, 885, 955; ζ = 1/4*: 36, 37, 52, 69, 92, 93, 117, 117, 118, 119, 120, 134, 144, 151, 156, 169, 171, 172, 193, 198, 198, 206, 213, 221, 223, 228, 234, 237, 250, 253, 254, 263, 278, 278, 283, 284, 290, 295, 299, 303, 311, 317, 336, 342, 357, 372, 378, 395, 410, 431, 442, 450, 471, 473, 489, 497, 514, 526, 547, 562, 573, 575, 619, 642, 686, 704, 761, 793, 829, 835, 886, 954; ζ = 1/2: 61, 65, 65, 71, 74, 95, 112, 117, 118, 120, 134, 141, 150, 152, 155, 157, 170, 179, 192, 195, 195, 198, 213, 218, 223, 225, 233, 240, 247, 248, 257, 262, 266, 278, 283, 283, 291, 297, 299, 302, 314, 318, 338, 340, 362, 372, 379, 395, 420, 429, 436, 444, 470, 476, 490, 495, 513, 531, 544, 567, 572, 573, 621, 641, 686, 699, 777, 794, 822, 829, 887, 954."], "on_the_method": {"caveats": ["Stability: no mode is imaginary at the wavevectors that were calculated. Between them the interpolation dips to 11i cm⁻¹ in a few modes, which is probably its own error."]}}, "run_times": {"this_calculation": ["r²SCAN single point, 49 runs (24 atoms, 32 k-points): 15 to 68 s each on 4 vCPUs (AMD EPYC), summing to 32 min.", "r²SCAN single point, 144 runs (48 atoms, 16 k-points): 17 to 49 s each on 16 vCPUs, summing to 63 min.", "r²SCAN DFPT permittivity and Born charges with their ground state (24 atoms, 36 k-points, 96-point k-mesh for the field's response in a reduced basis): 1.9 min on 16 vCPUs (AMD EPYC).", "phonopy, phonon spectrum and thermal properties from given force constants (24 atoms): 22 s on 4 vCPUs (Intel Xeon).", "phonopy, phonon dispersion from given force constants (24 atoms): 2 s on 4 vCPUs (Intel Xeon).", "Together these used 19 vCPU-hours."]}}